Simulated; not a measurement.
{"formula": "SrCaAg2As2", "space_group": "P-3m1", "property": "band gap under pressure", "method": {"name": "r²SCAN, from cells of slightly less and more volume with the shape and atoms relaxed, at 0 K", "program": "dft", "known_error": "In our tests of r²SCAN on nine mostly stiff crystals without moments, the gap's dE/d ln V was on average 1.0 eV from the measured one and its dE/dP 7 meV per GPa, though a soft crystal's error per GPa can be many times that."}, "caution": "The crystal's structure or ground state is in some doubt; see the notes after the results.", "values": {"gap_slope_with_pressure_meV_per_GPa": 58.6, "gap_slope_with_log_volume_eV": -3.14, "least_direct_gap_slope_with_log_volume_eV": -3.14, "hydrostatic_bulk_modulus_GPa": 53.6}, "structure": {"cell": {"a": 4.499, "c": 8.063}, "sites": [["Sr", "1a", 0, 0, 0], ["Ca", "1b", 0, 0, 0.5], ["Ag", "2d", "1/3", "2/3", 0.2707], ["As", "2d", "1/3", "2/3", 0.7408]], "relaxed_in": "r²SCAN", "starting_structure": "a calculated one from the Open Quantum Materials Database"}, "ground_state": {"method": "r²SCAN", "program": "dft", "energy_above_hull_meV_per_atom": 19, "band_gap_eV": 0.1, "magnetic_order": "none"}, "notes_on_the_results": {"notes": ["With 1% less and more volume (steps of 0.01 in ln V), and the shape and atoms relaxed, the pressure changes by +0.55 and −0.53 GPa, which is a bulk modulus of 53.6 GPa. Each 1% of volume changes a by 0.20% and c by 0.59%.", "The r²SCAN gap changes by +31 meV when squeezed and by −31 meV when stretched, so dE/d ln V is −3.14 eV and dE/dP is 58.6 meV per GPa.", "The gap stays direct, so the least direct gap has nearly the same slope.", "The remaining notes are on the crystal's structure and ground state.", "In r²SCAN, a gap as narrow as this crystal's is often half the real one, or less."]}, "run_times": {"this_property": ["r²SCAN relaxation in a fixed cell, 5 runs (6 atoms, 726 k-points): from 8 s (1 step) to 17 s (3 steps) on 16 vCPUs (AMD EPYC), summing to 58 s.", "r²SCAN single point with band energies, 3 runs (6 atoms): from 16 s (196 k-points, bands at 117 k-points) to 17 s (375 k-points, bands at 208 k-points) on 4 vCPUs (AMD EPYC), summing to 50 s.", "Together these used 19 vCPU-minutes."]}}